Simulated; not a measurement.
{"formula": "Ga2O3", "crystal": "β-Ga2O3", "space_group": "C2/m", "property": "how much a point defect lowers the lattice thermal conductivity", "of": {"defect": "Ta on Ga's site", "site": "4i (0.3412, 0, 0.1853)", "charge": 2, "unpaired_electrons": 0, "guest's_distance_from_that_site_in_r²SCAN_Å": 0.05, "masses_amu": {"Ta": 180.9, "Ga": 69.7}, "1e20_per_cm3_as_percent_of_the_atoms": 0.11}, "series": ["Defects on Ga's site in β-Ga2O3, at a charge of +2, as scatterers of heat", "Ta on Ga's site in β-Ga2O3, at each charge, as a scatterer of heat", "Ta on Ga's site in different crystals, at a charge of +2, as a scatterer of heat"], "method": {"programs": "VASP 6.6.1 for the forces, phono3py 4.13 for three-phonon scattering and the Boltzmann equation, FourPhonon 1.3 for four-phonon scattering, and our own scripts for the sum over the three lowest branches, isotope scattering (by Tamura's formula), relaxations, force constants and T-matrix", "steps": ["The defect's spin and starting structure were taken from a separate search of ours in VASP, among several structures. By that search's energies in r²SCAN, set against HSE06's band edges, this is its stable charge for Fermi levels from 0 to 3.29 eV above the valence-band top, in a gap of 4.2 eV.", "It was relaxed in r²SCAN in supercells of 90 and 160 sites, and from r²SCAN's structure in HSE06 and in PBEsol in 90, each at that method's own lattice constants, in a uniform background charge. Its distances and stretching constants are given for the large supercell in r²SCAN, and for the small one in the other two.", "In each of those, force constants were calculated for the guest and its first neighbours, and for any far-moved or spin-bearing atoms and their neighbours, by moves of ±0.02 Å, with symmetry used for equivalent atoms. In r²SCAN's small supercell that was done for the nearest 16 atoms, out to about the second neighbours, and every method takes the outer ones' part from there. HSE06 and PBEsol take the change from the small supercell to the large one from r²SCAN. Further out, to about 9 Å, the change in the force constants comes from the defect's strain and the pure crystal's third-order constants.", "Each phonon's rate of scattering is the T-matrix's, which holds to all orders for one defect in an endless crystal (after Mingo and others, 2010). It's averaged over the defect's orientations, multiplied by the concentration, and added to the phonon's other rates. A rate that is given for a frequency is a weighted mean over the phonons within about 12% of it, each scaled to it as the fourth power (or within about 20% and as the square, for the pure crystal's). So near a sharp resonance it can be far from the rate at that very frequency. Mass and bonds interfere, so their separate parts don't add up to the whole. A resonance here is a frequency at which one scattering channel's phase shift rises through an odd multiple of π/2, where that channel scatters as strongly as it can. It may be sharp or very broad, and is counted only if the shift goes on by at least 0.1π before it falls back. The shifts are found with the crystal's spectrum smoothed over about 0.2% of its highest frequency, so a resonance that needs a sharper feature of that spectrum, such as a flat band's edge, isn't counted. In 200 tests on coarser grids of frequencies and wavevectors, 96% gave the same result within 3%. In the others the lowest resonance moved by up to 60%, or was found on only one grid.", "The pure crystal was relaxed in each method, at 0 K and with no thermal expansion. HSE06's was relaxed in r²SCAN with the hybrid's change in the forces and stress added, as found in a supercell of 90 atoms.", "Its harmonic force constants come from moving each atom by ±0.02 Å, in r²SCAN in a supercell of 160 atoms. HSE06's and PBEsol's are those, plus the method's own difference from r²SCAN in 90 atoms. Each supercell has one k-point, away from Γ, and a cutoff of 420 eV. The dipoles' long-range part has VASP's Born charges in PBEsol, and the electronic permittivity in r²SCAN from our DFT code. It's multiplied by 1.05 in HSE06 and 0.91 in PBEsol, as fitted to their distant force constants.", "Its third- and fourth-order constants were fitted to the forces in small, randomly shaken supercells, in r²SCAN and in PBEsol. HSE06 has no fit of its own. It takes r²SCAN's, with the third order multiplied by 0.99, the ratio of the two methods' cubic forces in one shaken supercell.", "The conductivity is the lattice's alone, with three-phonon, four-phonon and natural isotope scattering, and is a mean over directions unless one is named. Relaxation times were summed over a mesh of 2,990 wavevectors, except in the three lowest branches, which our own script summed over 6,000 distinct ones that crowd towards Γ. There the three- and four-phonon rates are interpolated, with the three-phonon ones near Γ calculated on meshes two and four times as fine. For longer waves than were calculated, both are taken to fall as the square of the frequency. What the full solution of the Boltzmann equation adds to the relaxation times' result was taken from a mesh of 126 wavevectors, and the tunnelling between branches was added."], "known_error": "This method missed our pass mark against measurements at 300 K. For 11 impurities that give few free carriers, r²SCAN's added thermal resistivity is typically off by a factor of 1.6, either way, where the mark was 1.5. The worst three are off by 2.5 to 3, and the conductivity itself typically by 22%. Of 21 pairs of their samples that differ clearly, 15 are in the right order. A twelfth impurity gave no result. No oxide is in that check. It's much worse for dopants that give free carriers. For five in Si, 3C-SiC and GaN, the measured added resistivity is typically four times r²SCAN's, and can be far more, probably because the carriers' own scattering is left out. So these values aren't those of a crystal with that many free carriers. The change in the force constants is cut off beyond the nearest atoms, in every method alike. Against r²SCAN's own forces for a frozen sound wave, on ten dopants, that put the bonds' part of the scattering off by about 10% in the middle of the acoustic band, and by a typical factor of 1.5 (2.7 at worst) at the lowest frequencies tested, either way. Against published calculations of 12 defects, r²SCAN's added resistivity is within 40% for nine. For three shallow dopants it's about two to four times smaller than theirs, which we haven't explained."}, "results": {"r²SCAN": {"mean_conductivity_at_300_K_without_free_carriers_W_per_m_K": {"pure": 19.0, "1e17 per cm³": 19.0, "1e18 per cm³": 18.9, "1e19 per cm³": 18.1, "1e20 per cm³": 14.2, "1e21 per cm³": 7.64}, "defects_per_cm3_that_lower_it_by": {"a tenth": 2.5e+19, "half": 4.9e+20}, "with_1e20_defects_per_cm3": {"fall_at_300_K_percent": 26, "added_thermal_resistivity_at_300_K_m_K_per_kW": 18, "conductivity_at_300_K_with_part_of_the_scattering_W_per_m_K": {"the change of mass alone": 16.3, "the change of the bonds alone": 16.1}, "other_conductivities_W_per_m_K": {"along a, at 300 K": {"pure": 14.1, "with_defects": 10.7}, "along b, at 300 K": {"pure": 24.5, "with_defects": 17.9}, "across a and b, at 300 K": {"pure": 18.6, "with_defects": 13.8}, "at 200 K": {"pure": 32.5, "with_defects": 21.0}, "at 400 K": {"pure": 13.6, "with_defects": 10.9}, "at 600 K": {"pure": 8.71, "with_defects": 7.5}, "with boundaries that limit free paths to 20 nm, at 300 K": {"pure": 6.17, "with_defects": 5.07}, "with boundaries that limit free paths to 100 nm, at 300 K": {"pure": 10.2, "with_defects": 7.53}, "with boundaries that limit free paths to 1000 nm, at 300 K": {"pure": 15.0, "with_defects": 10.6}}, "below_which_half_of_the_heat_is_carried_by_relaxation_times_at_300_K": {"frequency_THz": {"pure": 2.3}, "free_path_nm": {"pure": 79}}, "mean_scattering_rates_of_phonons_at_300_K_per_ns": {"1 THz": {"by_the_defects": 0.92, "by_their_mass_alone": 0.24, "by_their_bonds_alone": 0.54, "in_the_pure_crystal": 16}, "1.5 THz": {"by_the_defects": 6.8, "by_their_mass_alone": 1.6, "by_their_bonds_alone": 2.8, "in_the_pure_crystal": 36}, "2 THz": {"by_the_defects": 65, "by_their_mass_alone": 8.9, "by_their_bonds_alone": 13, "in_the_pure_crystal": 63}, "3 THz": {"by_the_defects": 160, "by_their_mass_alone": 79, "by_their_bonds_alone": 110, "in_the_pure_crystal": 130}, "4 THz": {"by_the_defects": 96, "by_their_mass_alone": 53, "by_their_bonds_alone": 93, "in_the_pure_crystal": 210}, "6 THz": {"by_the_defects": 85, "by_their_mass_alone": 26, "by_their_bonds_alone": 72, "in_the_pure_crystal": 320}}}, "lowest_resonance": {"frequency_THz": 2.3}, "the_guest's_neighbours": [{"to": "2 O", "distance_Å": 1.93, "stretching_constant_eV_per_Å2": 15.3}, {"to": "1 O", "distance_Å": 1.96, "stretching_constant_eV_per_Å2": 11.3}, {"to": "1 O", "distance_Å": 2.03, "stretching_constant_eV_per_Å2": 7.6}, {"to": "2 O", "distance_Å": 2.08, "stretching_constant_eV_per_Å2": 4.1}], "Ga's_neighbours_in_the_pure_crystal": [{"to": "3 O", "distance_Å": 1.95, "stretching_constant_eV_per_Å2": 6.1}, {"to": "1 O", "distance_Å": 2.01, "stretching_constant_eV_per_Å2": 3.3}, {"to": "2 O", "distance_Å": 2.08, "stretching_constant_eV_per_Å2": 1.2}], "principal_stiffnesses_against_moving_that_atom_alone_eV_per_Å2": {"Ta": [26.6, 31.5, 36.3], "Ga in the pure crystal": [13.7, 18.4, 19.8]}}, "HSE06": {"mean_conductivity_at_300_K_without_free_carriers_W_per_m_K": {"pure": 16.4, "1e17 per cm³": 16.4, "1e18 per cm³": 16.4, "1e19 per cm³": 15.8, "1e20 per cm³": 12.6, "1e21 per cm³": 6.99}, "defects_per_cm3_that_lower_it_by": {"a tenth": 2.9e+19, "half": 5.9e+20}, "with_1e20_defects_per_cm3": {"fall_at_300_K_percent": 23, "added_thermal_resistivity_at_300_K_m_K_per_kW": 18, "conductivity_at_300_K_with_part_of_the_scattering_W_per_m_K": {"the change of mass alone": 14.2, "the change of the bonds alone": 14.0}, "other_conductivities_W_per_m_K": {"along a, at 300 K": {"pure": 12.1, "with_defects": 9.56}, "along b, at 300 K": {"pure": 20.9, "with_defects": 15.9}, "across a and b, at 300 K": {"pure": 16.3, "with_defects": 12.5}, "at 200 K": {"pure": 27.7, "with_defects": 18.7}, "at 400 K": {"pure": 11.8, "with_defects": 9.69}, "at 600 K": {"pure": 7.61, "with_defects": 6.71}, "with boundaries that limit free paths to 20 nm, at 300 K": {"pure": 5.65, "with_defects": 4.73}, "with boundaries that limit free paths to 100 nm, at 300 K": {"pure": 9.04, "with_defects": 6.91}, "with boundaries that limit free paths to 1000 nm, at 300 K": {"pure": 13.1, "with_defects": 9.63}}, "below_which_half_of_the_heat_is_carried_by_relaxation_times_at_300_K": {"frequency_THz": {"pure": 2.2}, "free_path_nm": {"pure": 74}}, "mean_scattering_rates_of_phonons_at_300_K_per_ns": {"1 THz": {"by_the_defects": 1.2, "by_their_mass_alone": 0.24, "by_their_bonds_alone": 0.82, "in_the_pure_crystal": 21}, "1.5 THz": {"by_the_defects": 8.1, "by_their_mass_alone": 1.6, "by_their_bonds_alone": 4.5, "in_the_pure_crystal": 47}, "2 THz": {"by_the_defects": 70, "by_their_mass_alone": 9.2, "by_their_bonds_alone": 23, "in_the_pure_crystal": 82}, "3 THz": {"by_the_defects": 180, "by_their_mass_alone": 86, "by_their_bonds_alone": 130, "in_the_pure_crystal": 160}, "4 THz": {"by_the_defects": 100, "by_their_mass_alone": 55, "by_their_bonds_alone": 97, "in_the_pure_crystal": 280}, "6 THz": {"by_the_defects": 86, "by_their_mass_alone": 27, "by_their_bonds_alone": 74, "in_the_pure_crystal": 380}}}, "lowest_resonance": {"frequency_THz": 2.3}, "the_guest's_neighbours": [{"to": "2 O", "distance_Å": 1.92, "stretching_constant_eV_per_Å2": 15.3}, {"to": "1 O", "distance_Å": 1.96, "stretching_constant_eV_per_Å2": 11.1}, {"to": "1 O", "distance_Å": 2.01, "stretching_constant_eV_per_Å2": 8.0}, {"to": "2 O", "distance_Å": 2.07, "stretching_constant_eV_per_Å2": 4.1}], "Ga's_neighbours_in_the_pure_crystal": [{"to": "2 O", "distance_Å": 1.94, "stretching_constant_eV_per_Å2": 5.8}, {"to": "1 O", "distance_Å": 1.94, "stretching_constant_eV_per_Å2": 5.4}, {"to": "1 O", "distance_Å": 2.01, "stretching_constant_eV_per_Å2": 3.1}, {"to": "2 O", "distance_Å": 2.08, "stretching_constant_eV_per_Å2": 0.8}], "principal_stiffnesses_against_moving_that_atom_alone_eV_per_Å2": {"Ta": [27.5, 32.3, 37.0], "Ga in the pure crystal": [13.3, 17.4, 19.4]}}, "PBEsol": {"mean_conductivity_at_300_K_without_free_carriers_W_per_m_K": {"pure": 17.2, "1e17 per cm³": 17.2, "1e18 per cm³": 17.1, "1e19 per cm³": 16.4, "1e20 per cm³": 12.8, "1e21 per cm³": 6.89}, "defects_per_cm3_that_lower_it_by": {"a tenth": 2.5e+19, "half": 4.9e+20}, "with_1e20_defects_per_cm3": {"fall_at_300_K_percent": 26, "added_thermal_resistivity_at_300_K_m_K_per_kW": 20, "conductivity_at_300_K_with_part_of_the_scattering_W_per_m_K": {"the change of mass alone": 14.8, "the change of the bonds alone": 14.5}, "other_conductivities_W_per_m_K": {"along a, at 300 K": {"pure": 12.5, "with_defects": 9.53}, "along b, at 300 K": {"pure": 22.4, "with_defects": 16.4}, "across a and b, at 300 K": {"pure": 16.8, "with_defects": 12.5}, "at 200 K": {"pure": 29.1, "with_defects": 18.8}, "at 400 K": {"pure": 12.3, "with_defects": 9.86}, "at 600 K": {"pure": 7.93, "with_defects": 6.83}, "with boundaries that limit free paths to 20 nm, at 300 K": {"pure": 5.83, "with_defects": 4.79}, "with boundaries that limit free paths to 100 nm, at 300 K": {"pure": 9.48, "with_defects": 7.03}, "with boundaries that limit free paths to 1000 nm, at 300 K": {"pure": 13.8, "with_defects": 9.8}}, "below_which_half_of_the_heat_is_carried_by_relaxation_times_at_300_K": {"frequency_THz": {"pure": 2.2}, "free_path_nm": {"pure": 72}}, "mean_scattering_rates_of_phonons_at_300_K_per_ns": {"1 THz": {"by_the_defects": 1.2, "by_their_mass_alone": 0.28, "by_their_bonds_alone": 0.69, "in_the_pure_crystal": 18}, "1.5 THz": {"by_the_defects": 9.5, "by_their_mass_alone": 2.0, "by_their_bonds_alone": 3.6, "in_the_pure_crystal": 40}, "2 THz": {"by_the_defects": 100, "by_their_mass_alone": 12, "by_their_bonds_alone": 20, "in_the_pure_crystal": 70}, "3 THz": {"by_the_defects": 150, "by_their_mass_alone": 73, "by_their_bonds_alone": 120, "in_the_pure_crystal": 140}, "4 THz": {"by_the_defects": 88, "by_their_mass_alone": 48, "by_their_bonds_alone": 86, "in_the_pure_crystal": 230}, "6 THz": {"by_the_defects": 86, "by_their_mass_alone": 22, "by_their_bonds_alone": 75, "in_the_pure_crystal": 350}}}, "lowest_resonance": {"frequency_THz": 2.1}, "the_guest's_neighbours": [{"to": "2 O", "distance_Å": 1.93, "stretching_constant_eV_per_Å2": 15.1}, {"to": "1 O", "distance_Å": 1.96, "stretching_constant_eV_per_Å2": 11.4}, {"to": "1 O", "distance_Å": 2.03, "stretching_constant_eV_per_Å2": 7.7}, {"to": "2 O", "distance_Å": 2.08, "stretching_constant_eV_per_Å2": 4.2}], "Ga's_neighbours_in_the_pure_crystal": [{"to": "3 O", "distance_Å": 1.95, "stretching_constant_eV_per_Å2": 5.7}, {"to": "1 O", "distance_Å": 2.02, "stretching_constant_eV_per_Å2": 3.2}, {"to": "2 O", "distance_Å": 2.08, "stretching_constant_eV_per_Å2": 1.2}], "principal_stiffnesses_against_moving_that_atom_alone_eV_per_Å2": {"Ta": [25.6, 30.2, 35.0], "Ga in the pure crystal": [12.6, 16.7, 18.4]}}}, "agreement": "At 300 K, 1e20 of these defects per cm³ lower the mean conductivity by 26% in r²SCAN, 23% in HSE06 and 26% in PBEsol. So the methods agree closely on the added resistivity, whose largest value is 1.10 times the smallest. Beside that of the Ga that it replaces, the guest's mean stiffness is 82% higher in r²SCAN, 93% higher in HSE06 and 90% higher in PBEsol. In every method the changes of mass and of the bonds scatter about equally. The lowest resonance is at 2.3 THz in r²SCAN, 2.3 THz in HSE06 and 2.1 THz in PBEsol.", "structure": {"host": {"cell_in_Å": {"r²SCAN": {"a": 12.276, "b": 3.047, "c": 5.822, "β": 103.8}, "HSE06": {"a": 12.285, "b": 3.042, "c": 5.807, "β": 103.736}, "PBEsol": {"a": 12.273, "b": 3.049, "c": 5.811, "β": 103.733}}, "sites_in_r²SCAN": [["Ga", "4i", 0.0907, 0.0, 0.295], ["Ga", "4i", 0.3412, 0.0, 0.1853], ["O", "4i", 0.1647, 0.0, 0.6094], ["O", "4i", 0.1733, 0.0, 0.0629], ["O", "4i", 0.4963, 0.0, 0.7561]], "starting_structure": "a measured one from the Crystallography Open Database"}, "the_guest's_place_in_r²SCAN_as_fractions_of_the_cell": [0.343, 0.0, 0.194], "nearby_atoms_in_r²SCAN_in_Å_from_the_guest_with_x_along_a_and_y_in_the_plane_of_a_and_b": [["Ta", 0.0, 0.0, 0.0], ["O", -0.32, -1.51, 1.15], ["O", -0.32, 1.51, 1.15], ["O", 1.94, 0.0, 0.29], ["O", -1.91, 0.0, -0.67], ["O", 0.18, -1.47, -1.45], ["O", 0.18, 1.47, -1.45], ["Ga", 0.01, 3.14, -0.08], ["Ga", 0.01, -3.14, -0.08], ["Ga", -1.78, -1.56, -2.2], ["Ga", -1.78, 1.56, -2.2], ["O", 1.11, 0.0, 3.14], ["Ga", 0.13, -1.54, 3.01], ["Ga", 0.13, 1.54, 3.0], ["Ga", -3.34, 0.0, 0.6]]}, "notes": {"on all the methods": ["These values are for this defect alone, spread at random, with no clusters or precipitates. The higher concentrations may be far more than the crystal can dissolve.", "A charged defect comes with free carriers or with other defects that balance its charge, and their own scattering is left out, as is any heat that carriers conduct. For a shallow dopant, the free carriers can scatter more than the dopant does.", "The charge's pull on the ions is included only within the supercell. In 16 tests in r²SCAN, carrying it on to 11 Å by Coulomb's law typically raised the added resistivity by about 10% (from −4 to +21%), so it's probably a little low here, unless other charges screen that pull. The rates at the lowest frequencies typically rose by half, and at most nearly threefold, while some others fell. In 56 more tests it moved the lowest resonance by over 10% in about a tenth, and at most by a factor of two.", "Spin–orbit coupling is left out.", "In r²SCAN, the added resistivity at 1e20 per cm³ changes by 3.6% without the finest mesh of wavevectors, by relaxation times, and by 4.5% if the second neighbours' own force constants come from the strain alone.", "One of the pure crystal's shear moduli can be found from its long waves in two ways, which elasticity requires to agree. As speeds of sound, they differ by 8% in r²SCAN, probably from errors in the supercell's most distant force constants. ", "The pure crystal's own force constants and scattering rates were calculated once beforehand, in 1,291 core-hours, which the runs below leave out.", "VASP prints its BRMIX warning once in a charged cell's first, rough run, since that starts from neutral atoms' density. That one is harmless."]}, "run_times": ["r²SCAN relaxation in VASP (90 atoms): 1,203 s on 16 vCPUs (Intel Xeon).", "r²SCAN force constants in VASP, 5 runs (90 atoms): 1,938 to 2,311 s each on 16 vCPUs (AMD EPYC, Intel Xeon).", "the change in the force constants, and the supercell's stability, 4 runs: 1 to 2 s each on 4 vCPUs (AMD EPYC, Intel Xeon).", "r²SCAN relaxation in VASP (160 atoms): 1,753 s on 32 vCPUs (AMD EPYC).", "r²SCAN force constants in VASP, 5 runs (160 atoms): 2,020 to 4,280 s each on 32 vCPUs (AMD EPYC).", "the T-matrix, and the Boltzmann equation in phono3py, 3 runs: 98 to 148 s each on 16 vCPUs (AMD EPYC, Intel Xeon).", "the scattering's phase shifts, for any resonances, 3 runs: 60 to 65 s each on 16 vCPUs (Intel Xeon).", "HSE06 relaxation in VASP, 2 runs (90 atoms): 599 to 1,897 s each on 32 vCPUs (AMD EPYC, Intel Xeon).", "HSE06 force constants in VASP, 5 runs (90 atoms): 3,114 to 4,972 s each on 32 vCPUs (AMD EPYC, Intel Xeon).", "PBEsol relaxation in VASP (90 atoms): 409 s on 16 vCPUs (Intel Xeon).", "PBEsol force constants in VASP (90 atoms): 2,032 s on 16 vCPUs (Intel Xeon)."]}